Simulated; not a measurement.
{"formula": "Ba(H2PO2)2", "space_group": "Ccce", "property": "Seebeck coefficient against doping and temperature", "of": {"carriers": "electrons"}, "method": {"name": "Boltzmann equation at a constant relaxation time, on HSE06's bands with spin–orbit coupling, as our own script fitted them to its levels and r²SCAN's", "program": "The DFT code and BoltzTraP2 26.3.1", "known_error": "In our only tests with gaps over 1 eV in r²SCAN, on three oxides and TiCoSb, whose gaps reach 2.2 eV, it fell short of all 14 measured coefficients, typically by a third."}, "notes": ["BoltzTraP2 interpolated the bands from 135 k-points that symmetry leaves distinct, and misses further points near the edges by about 1 meV.", "Each mass is that of one parabolic band with as many electrons and the same conductivity or Seebeck coefficient.", "The values without an axis are for grains of all orientations side by side.", "While one sign of carrier conducts, the coefficient depends on how the relaxation time changes with energy, and not on its length. The second set of values has scattering in proportion to the density of states, which in doped crystals missed measurements by more, nearly always falling short, and sometimes had the wrong sign.", "Doping only moves the Fermi level in the static crystal's bands, which is crude at 10²¹ per cm³. Phonon drag and polarons are left out, and whether the crystal can be so doped or so heated isn't calculated.", "The remaining notes are on the crystal's structure and ground state.", "The gap in r²SCAN+rVV10 is typically 20 to 30% too narrow, by our tests."], "caution": "Some of these results are doubtful; see the notes after them.", "values": {"net_doping_per_cm3": [1e+18, 1e+19, 1e+20, 1e+21], "seebeck_coefficient_microvolt_per_K": {"300 K": [-460, -266, -102, -39], "600 K": [-555, -358, -175, -74], "900 K": [-623, -426, -238, -107]}, "seebeck_coefficient_with_scattering_by_density_of_states_microvolt_per_K": {"300 K": [-405, -215, -67, 53], "600 K": [-496, -300, -119, 30], "900 K": [-550, -352, -162, 1]}, "seebeck_coefficient_by_axis_microvolt_per_K": {"a": {"300 K": [-456, -262, -96, -71], "600 K": [-551, -354, -174, -119], "900 K": [-637, -440, -257, -153]}, "b": {"300 K": [-462, -268, -103, -32], "600 K": [-557, -360, -176, -59], "900 K": [-618, -421, -231, -84]}, "c": {"300 K": [-459, -266, -106, -27], "600 K": [-556, -359, -176, -57], "900 K": [-619, -421, -232, -94]}}, "conductivity_over_relaxation_time_1e18_per_ohm_m_s": {"300 K": [0.036, 0.36, 3.4, 21], "600 K": [0.033, 0.33, 3.1, 19], "900 K": [0.028, 0.27, 2.6, 17]}, "conductivity_over_relaxation_time_by_axis_1e18_per_ohm_m_s": {"a": {"300 K": [0.026, 0.26, 2.4, 15], "600 K": [0.023, 0.23, 2.1, 15], "900 K": [0.02, 0.19, 1.8, 14]}, "b": {"300 K": [0.04, 0.4, 3.8, 25], "600 K": [0.037, 0.37, 3.6, 22], "900 K": [0.031, 0.31, 2.9, 18]}, "c": {"300 K": [0.042, 0.41, 4.0, 24], "600 K": [0.039, 0.38, 3.7, 21], "900 K": [0.032, 0.32, 3.0, 18]}}, "fermi_level_above_the_conduction_band_bottom_eV": {"300 K": [-0.07, -0.01, 0.09, 0.34], "600 K": [-0.2, -0.08, 0.06, 0.31], "900 K": [-0.37, -0.19, 0.01, 0.27]}, "conductivity_mass_in_electron_masses": {"300 K": [0.79, 0.79, 0.83, 1.3], "600 K": [0.86, 0.86, 0.9, 1.5], "900 K": [1.0, 1.0, 1.1, 1.7]}, "seebeck_mass_in_electron_masses": {"300 K": [0.77, 0.77, 0.8, 1.3], "600 K": [0.81, 0.81, 0.83, 1.3], "900 K": [0.91, 0.91, 0.95, 1.3]}, "highest_power_factor_over_relaxation_time_1e10_W_per_m_K2_s": {"300 K": 3.7, "600 K": 10, "900 K": 19}, "doping_at_that_power_factor_per_cm3": {"300 K": 6e+19, "600 K": 1e+21, "900 K": 9e+20}, "seebeck_coefficient_at_that_power_factor_microvolt_per_K": {"300 K": -130, "600 K": -74, "900 K": -113}, "with_a_coefficient_of_at_least_100_microvolt_per_K": {"highest_power_factor_over_relaxation_time_1e10_W_per_m_K2_s": {"600 K": 10}, "doping_at_that_power_factor_per_cm3": {"600 K": 2e+20}, "seebeck_coefficient_at_that_power_factor_microvolt_per_K": {"600 K": -135}}, "gap_of_these_bands_eV": 6.58}, "structure": {"origin_choice": 2, "cell": {"a": 6.259, "b": 15.062, "c": 6.125}, "sites": [["Ba", "4a", 0, 0.25, 0.25], ["H", "16i", 0.1208, 0.0436, 0.6195], ["P", "8f", 0, 0.6021, 0.25], ["O", "16i", 0.1497, 0.1543, 0.896]], "relaxed_in": "r²SCAN+rVV10", "starting_structure": "a measured one from the Crystallography Open Database"}, "ground_state": {"method": "r²SCAN+rVV10", "program": "dft", "energy_above_hull_meV_per_atom": 53, "magnetic_order": "none"}, "notes_on_the_results": {"notes": ["The bands are r²SCAN's, corrected by a fit to HSE06's own levels at 38 k-points. Near the edges the fit misses a point that is left out of it by about 1 meV, on average.", "The bands have a gap of 6.58 eV, against a gap of 5.57 eV in r²SCAN with spin–orbit coupling.", "Within 0.3 eV of their bottom, the conduction bands have minima at the zone-boundary point k = (0, 1, 0) (one valley). Here k is in the reciprocal axes of the conventional cell. Valleys with a barrier of under 15 meV between them count as one.", "The highest power factor is sought among the dopings of 10¹⁷ to 10²¹ per cm³ that give the coefficient the carriers' own sign, and leave the Fermi level within 0.5 eV of the gap. At 600 K it is still rising at one of those limits. At 600 K its coefficient is under 100 μV/K in size, so the carriers' own conduction of heat would leave a poor thermoelectric."]}, "run_times": {"this_property": ["r²SCAN single point, 2 runs (22 atoms): 8 s (36 k-points) and 17 s (144 k-points) on 4 vCPUs (AMD EPYC).", "r²SCAN single point with band energies (22 atoms, 36 k-points, bands at 63 k-points): 9 s on 16 vCPUs (AMD EPYC).", "r²SCAN single point with band energies (22 atoms, 36 k-points, bands at 11 k-points): 10 s on 4 vCPUs (AMD EPYC).", "r²SCAN+SOC single point with band energies, 5 runs (22 atoms, 36 k-points): from 13 s (bands at 8 k-points) to 87 s (bands at 118 k-points) on 16 vCPUs (Intel Xeon), summing to 2.9 min.", "Gaussian-process model of a hybrid's correction to the bands, 3 runs: 1 to 2 s each on 4 vCPUs (AMD EPYC), summing to 4 s.", "HSE06+SOC single point with band energies, 2 runs (22 atoms, 3×3×3 k-mesh, light settings): 3.2 min (bands at 12 k-points) and 3.5 min (bands at 18 k-points) on 16 vCPUs (Intel Xeon).", "BoltzTraP2, band interpolation and Boltzmann transport (22 atoms, 13 bands, 135 irreducible k-points): 4 s on 4 vCPUs (AMD EPYC).", "BoltzTraP2, band interpolation and search for valleys (22 atoms, 13 bands, 135 irreducible k-points): 2 s on 4 vCPUs (AMD EPYC).", "Together these used 2.6 vCPU-hours."]}}